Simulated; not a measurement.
{"formula": "La12Co6Bi", "space_group": "Im-3", "property": "magnetic ordering temperature, exchange couplings and magnons", "method": {"name": "r²SCAN linear response, with a classical Monte Carlo", "program": "The DFT code and UppASD 6.0.2"}, "notes": ["The spins are turned slightly, with all the electrons free to relax, and the energy is mapped on E = −Σ J e·e over pairs of unit vectors, so a positive J favours parallel spins.", "The model leaves out anisotropy, which can hold a collinear order against a small gain.", "The Curie–Weiss temperature is much rougher than an ordering temperature, and can have the wrong sign where couplings compete.", "A coupling's neighbours are the number of such pairs that an atom of its first site has, on average.", "The values leave out spin–orbit coupling.", "The remaining notes are on the crystal's structure and ground state.", "r²SCAN puts the magnetic metals Cr, Fe and Co too low in energy beside many of their compounds, so one that has been made can seem unstable, most of all where that element is among its competing phases.", "r²SCAN can give a metal moments that are too large, or that the real one lacks, and can choose the wrong order."], "caution": "Some of these results are doubtful; see the notes after them.", "values": {"curie_temperature_K": null, "mean_field_temperature_K": null, "curie_weiss_temperature_K": 124, "model_keeps_the_order": false, "magnon_bandwidth_meV": null, "mean_spins_by_hirshfeld_partitioning_μB": {"Co": 0.76}, "chief_couplings": [{"pair": "Co–Co", "distance_Å": 2.27, "neighbours": 1, "spins": "parallel", "J_meV": 58.9}, {"pair": "Co–Co", "distance_Å": 4.14, "neighbours": 4, "spins": "67% opposed", "J_meV": -3.8}, {"pair": "Co–Co", "distance_Å": 6.36, "neighbours": 4, "spins": "67% opposed", "J_meV": 2.4}, {"pair": "Co–Co", "distance_Å": 6.58, "neighbours": 8, "spins": "67% opposed", "J_meV": -2.1}, {"pair": "Co–Co", "distance_Å": 8.16, "neighbours": 8, "spins": "67% opposed", "J_meV": -0.6}]}, "structure": {"cell": {"a": 10.235}, "sites": [["La", "24g", 0, 0.1936, 0.3132], ["Co", "12e", 0.1111, 0, 0.5], ["Bi", "2a", 0, 0, 0]], "relaxed_in": "r²SCAN", "starting_structure": "a calculated one from the Alexandria database"}, "ground_state": {"method": "r²SCAN", "program": "dft", "energy_above_hull_meV_per_atom": 64, "magnetic_order": "ferrimagnetic"}, "notes_on_the_results": {"notes": ["In this calculation it is a metal. The moment on La (0.18 μB) counts as induced, and not as a spin. Induced moments are by Hirshfeld's partitioning. The spins of Co are given the atoms' own moments, by Hirshfeld's partitioning, since the DFT code's figure for the moment that turns with each is much smaller, or of the other sign. The magnons depend on that choice, and are rough.", "All of one atom's couplings add up to: Co +72.8 meV. In such a sum each counts as positive where it favours this order. The model fades them out between 12 and 24 Å, and each sum is of the faded ones, though the chief couplings are given whole. Pairs that the crystal's symmetry relates have different couplings in this order, which no Heisenberg model on a rigid lattice would give. The couplings are therefore averaged, and then add up to: Co +71.5 meV. In the model, parallel spins lie 20 meV per spin above this order, with the structure held.", "Cooled in UppASD, the model ends in a spiral or canted state, 2.5 meV per spin below this order. That gain is 6.5% of the cooled state's energy. In that state the Co–Co pairs at 4.14 Å that are parallel in this order have a mean cosine of −0.50, and the Co–Co pairs at 6.58 Å that are parallel in this order have a mean cosine of −0.50. That is for the averaged couplings. With those that were calculated, a small turn lowers this order's energy markedly, so a canted state or another order may lie lower.", "In a classical Monte Carlo (UppASD) the cooled state orders at 86 K, against 296 K in mean field. Since that state isn't the collinear order that was calculated, neither of its temperatures is given as a value. Couplings from small turns may not hold so far from the calculated order, so they suggest only that turning some spins would lower it. Moments this small change their size as they turn, which the model leaves out, so the temperatures may be wrong by a factor of two or more. In a ferrimagnet the Curie–Weiss temperature describes only the susceptibility far above the transition, and says little about the transition itself.", "The response is on a k-mesh of 216 points, with a smearing of 0.1 eV.", "A metal's distant couplings converge slowly. In our test on 142 metals of up to 16 atoms, by the force theorem, a k-mesh 1.5 times as fine, with the couplings faded out by 36 Å, changed the mean-field temperature by a median 1%. It changed those stiffnesses and magnon speeds that we would give as values by a median 3%, and one in ten by over 14%, and it reversed the order's stability against small turns in 9 of the metals.", "The remaining notes are on the crystal's structure and ground state.", "A non-collinear magnetic order, of which none was calculated, is likely to be lower."]}, "run_times": {"this_property": ["r²SCAN single point (19 atoms, 3×3×3 k-mesh, spin-polarised, light settings): 34 s on 4 vCPUs (Intel Xeon).", "r²SCAN single point with exchange couplings (19 atoms, 6×6×6 k-mesh, spin-polarised): 47 min on 16 vCPUs (Intel Xeon).", "UppASD, classical Heisenberg Monte Carlo temperature scan with the model's ground state (6 spins and 1,959 couplings per cell, supercells of some thousands of spins): 11 min on 2 vCPUs (AMD EPYC).", "Together these used 13 vCPU-hours."]}}